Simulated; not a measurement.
{"formula": "MnCrNbO6", "space_group": "P4_2nm", "property": "piezoelectric response", "method": {"name": "r²SCAN+U (U = 1.7 eV on Mn and 1 eV on Cr), from the Berry phases and stresses of strained cells, the Born charges and the vibrations at Γ, at 0 K, with those charges from Berry phases, and with the electronic permittivity in HSE06, in its magnetic order", "program": "dft", "known_error": "In our tests of r²SCAN on three crystals like wurtzite, d₃₃ was 2 to 20% from the measured one, and a soft crystal's coefficients, or those whose electrons' and atoms' parts largely cancel, can be much further off; none of those tests was on a magnet."}, "notes": ["Perturbation theory here doesn't take r²SCAN with spin, so the electronic permittivity, on which k² and g rest in part, is HSE06's. In our tests HSE06's electronic permittivity was 5% below the measured one in MnO, and 7 to 25% below PBEsol+U's in four oxides.", "The coefficients are the independent ones of one domain, in Voigt's notation, with x along a and y in the plane of a and b. e is for a held strain, and d for a free crystal. Both change sign in the inverted crystal.", "The remaining notes are on the crystal's structure and ground state.", "In our tests on oxides, the gap in r²SCAN with a U missed measured ones by 0.5 eV on average, and was about as often too wide as too narrow.", "r²SCAN+U can choose the wrong magnetic order, or give one to a crystal that really has none."], "caution": "Some of these results are doubtful; see the notes after them.", "structure": {"cell": {"a": 4.575, "c": 8.883}, "sites": [["Mn", "2a", 0, 0, 0], ["Cr", "2a", 0, 0, 0.3325], ["Nb", "2a", 0, 0, 0.6636], ["O", "4c", 0.1903, 0.1903, 0.1621], ["O", "4c", 0.1929, 0.1929, 0.8381], ["O", "4c", 0.2043, 0.2043, 0.5026]], "relaxed_in": "r²SCAN+U (U = 1.7 eV on Mn and 1 eV on Cr)", "starting_structure": "a calculated one from the Alexandria database"}, "values": {"largest_longitudinal_e_C_per_m2": 0.39, "largest_longitudinal_d_pC_per_N": 1.6, "largest_shear_d_pC_per_N": 3.9, "size_of_hydrostatic_d_pC_per_N": 0.3, "largest_longitudinal_g_mV_m_per_N": 7.2, "largest_thickness_coupling_k2_percent": 0.2, "largest_shear_thickness_coupling_k2_percent": 0.8, "largest_clamped_film_e31f_C_per_m2": 0.59, "largest_harvesting_figure_GPa": 1.6, "e_C_per_m2": {"e15": -0.47, "e31": -0.15, "e33": 0.19}, "d_pC_per_N": {"d15": -3.9, "d31": -0.5, "d33": 0.8}, "elastic_constants_GPa": {"C11": 299, "C12": 210, "C13": 154, "C33": 469, "C44": 121, "C66": 232}}, "ground_state": {"method": "r²SCAN+U", "program": "dft", "energy_above_hull_meV_per_atom": 10, "magnetic_order": "antiferromagnetic"}, "notes_on_the_results": {"notes": ["The longitudinal e is largest in size along any direction 58° from c, at −0.39 C/m². Of that, +0.10 comes from the electrons with the atoms held, and −0.49 from the atoms' shifts, to which the vibration at 600 cm⁻¹ (95% O, by kinetic energy) gives −0.27.", "A plate's most nearly longitudinal thickness vibration has a coupling k² of up to 0.2%, with the plate's normal along (x, y, z) = (0.89, 0.00, 0.45). Along it, the static permittivity with the cell held is 24.3, and the stiffness against stretching is 338 GPa. A shear thickness vibration's k² is up to 0.8%, with the normal along any direction normal to c. Its motion is along (x, y, z) = (0.00, 0.00, 1.00) if the normal lies along x, with an e of 0.47 C/m² in size and a stiffness at zero field of 121 GPa. The static permittivity along that normal is 24.0.", "In a film that its substrate holds in the plane, the transverse coefficient e₃₁,f, which is the charge on its faces for a stretch in the plane, is up to 0.59 C/m² in size, with the film's normal along (x, y, z) = (0.87, 0.00, 0.50). With that normal, e₃₁,f is +0.58 C/m² for a stretch along (x, y, z) = (−0.50, 0.00, 0.87), against +0.11 for one across that. Of the +0.58, −0.10 comes from the electrons with the atoms held, and +0.68 from the atoms' shifts, to which the vibration at 600 cm⁻¹ (95% O, by kinetic energy) gives +0.40. The harvesting figure e₃₁,f²/ε is up to 1.6 GPa, with the normal along (x, y, z) = (0.87, 0.00, 0.49), where the film's relative permittivity is 24.4.", "In size, the largest longitudinal d is 1.6 pC/N, along any direction 58° from c. The largest voltage coefficient g of a plate with electrodes on its faces, which is d over the free crystal's permittivity, both along its normal, is 7.2 mV m/N, along any direction 58° from c. The largest shear coefficient of any cut is 3.9 pC/N in size, with the field along any direction normal to c, and the shear in a plane that contains the field. The hydrostatic coefficient, which is the polarisation that an equal pressure on all sides gives, is 0.3 pC/N in size. For a field along the polar axis, in whichever sense gives the larger result, the least of the three principal strain coefficients is −0.5 pC/N. That is no further from zero than its error of 0.8 pC/N, so its sign isn't settled.", "For comparison, the crystal was relaxed again and calculated wholly in PBEsol, with a U of 2.8 eV on Cr and 3.9 eV on Mn. Its volume there is 0.3% smaller. Its gap on the k-mesh is then 0.91 eV. That gives a largest longitudinal e of 0.36 C/m² and d of 1.7 pC/N. That relaxation, and any run in PBEsol with phonons or Berry phases, count in this record's times, but not in its values."]}, "run_times": {"this_property": ["r²SCAN+U finite-difference Γ-point phonons with their ground state (36 atoms, 75 k-points, spin-polarised): 22 min on 16 vCPUs (Intel Xeon).", "r²SCAN+U single point with Berry-phase polarisation, 27 runs (36 atoms, spin-polarised): from 36 s (5×5×5 k-mesh) to 9.3 min (6×6×6 k-mesh) on 16 vCPUs, summing to 84 min.", "HSE06 single point (36 atoms, 32 k-points, spin-polarised): 2.7 min on 16 vCPUs (Intel Xeon).", "HSE06 DFPT permittivity and Born charges with their ground state (36 atoms, 32 k-points, further k-points of its own for the field's response, spin-polarised): 13 min on 32 vCPUs (Intel Xeon).", "PBEsol+U single point (36 atoms, 32 k-points, spin-polarised): 37 s on 4 vCPUs (Intel Xeon).", "PBEsol+U single point, 2 runs (36 atoms, spin-polarised): 14 s (128 k-points) and 30 s (147 k-points) on 16 vCPUs.", "PBEsol+U relaxation (36 atoms, 75 k-points, spin-polarised, 6 steps): 38 s on 16 vCPUs (Intel Xeon).", "PBEsol+U single point with band energies, 2 runs (36 atoms, 147 k-points, spin-polarised): 48 s (bands at 39 k-points) and 67 s (bands at 16 k-points) on 16 vCPUs.", "PBEsol+U DFPT Γ-point phonons, permittivity and Born charges with their ground state (36 atoms, 75 k-points, further k-points of its own for the field's response, spin-polarised): 12 min on 16 vCPUs (Intel Xeon).", "PBEsol+U single point with Berry-phase polarisation, 5 runs (36 atoms, 7×7×7 k-mesh, spin-polarised): 47 s to 3.2 min each on 16 vCPUs (Intel Xeon), summing to 9.6 min.", "Together these used 43 vCPU-hours."]}}